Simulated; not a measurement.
{"compound": "Mn(C13H19)(CO)2", "formula": "C15H19MnO2", "g_per_mol": 286.3, "ligands_with_charges_guessed_from_their_bond_lengths": {"C13H19": "C=CCCc1c(C)c(C)c(C)[c-]1C, bound by 7 C in the start", "CO": "[C-]#[O+], bound by 1 C in the start"}, "crystal": "This packing is hypothetical. The start is the measured structure of Re(C13H19)(CO)2 (at 173 K, Godoy et al., 2003, doi:10.1021/om030443m; COD 4062291), with its Re replaced by Mn. A real crystal of the compound, if there is one, may pack or join in another way, which would probably make it less volatile. As it's used here, it's in P2_1/c and is made of molecules, with 4 C15H19MnO2 in a primitive cell.", "method": "Plane-wave PAW DFT in VASP 6.6.1, at 520 eV, without spin–orbit coupling. rev-vdW-DF2 relaxed the crystal, with its cell and in its starting symmetry unless a mode at Γ proved clearly unstable, and the free molecule. r²SCAN-D4, r²SCAN+rVV10 and, in all but the dearest crystals, PBE0-D4 are single points on those structures. The compound is taken to stay this crystal and to evaporate whole: melting, other crystal forms, the loss of a ligand and decomposition weren't calculated, so a value doesn't show that it can be sublimed. Each molecule is in a cube that keeps it over 9 Å from its images, with a dipole correction. The crystal's k-mesh is 2×2×2 for its energies, in a primitive cell of 8.9×10.7×13.6 Å, and repeats over at least 10.5 Å for its relaxation. PBE0's exact exchange is cut off at 7 Å in both phases. No larger or smaller molecule was tried in the vapour. Its vibrations weren't calculated, so it has no vapour pressure, and the crystal's stability is untested.", "known_errors": ["In a check against measurements, rev-vdW-DF2 met our marks for enthalpies and temperatures, but missed our mark for changes between like compounds. They're mostly halides, carbonyls, cyclopentadienyls and β-diketonates, with no amide or alkoxide. Some vibrations, single points and gases' shapes were redone after its first scores.", "On 69 measured crystals the enthalpy's mean error was 13% in rev-vdW-DF2, 13% in r²SCAN-D4, 19% in r²SCAN+rVV10 and 11% in PBE0-D4, with biases of +8%, +3%, +17% and +3%. Part of that is the measurements', as two of one compound differ by 13% on average, in the 39 that have several. In rev-vdW-DF2 the change between 92 like pairs was off by 14 kJ/mol (81% of its mean size), with the right sign in 40 of the 53 changes of 10 kJ/mol or more.", "On 29, the kelvins at which a measured pressure is reached were off by 8%, 12%, 8% and 12%, in that order of methods, and the pressures by a mean 1.0, 1.6, 1.0 and 1.7 powers of ten. For the 16 metal-organics, hypothetical packings included, log10 of the calculated pressure over the measured one averaged +1.2, +1.9, +0.1 and +2.4, and 9 M(acac)3's entropies of sublimation were 12 to 20% too high, which r²SCAN+rVV10's high enthalpies offset.", "Hypothetical packings were off by 24% in 25 enthalpies and 15% in 6 temperatures, in rev-vdW-DF2. The worst temperature, ZrBr4's, was off by -44%.", "A second DFT program, our DFT code, repeated 44 early crystals' static energies on the same structures. It differed by a mean 1.5% in r²SCAN+rVV10, but was always lower in rev-vdW-DF2: by 4 to 7% for compounds with carbon, and by up to 18% for halides.", "In small crystals, 680 eV (six tested) or finer grids (five) moved the static energies by 0.6% at most. Another 3 Å on the least vacuum and the mesh's least repeat (eleven) moved them by up to 0.3%, or 2% in SbI3. A larger cell for the vibrations moved six crystals' entropies by up to 1.6%, and their lowest optical modes by up to 7%, but in 39 whose first cell had forces of over 0.04 eV/Å it moved the entropy by up to 6%, and in 17 of those a low mode by 10 to 58%. ", "For a random 30 early molecules of over 35 atoms, a longer search of the gas's shapes, from another seed, gained at most 0.6 kJ/mol (0.3% of the static energy). "], "spin": {"net_unpaired_electrons": "0", "about": "No other spin of the crystal's own molecule was calculated."}, "sublimation": [{"change": "Mn(C13H19)(CO)2, crystal → Mn(C13H19)(CO)2, gas", "static_energy_kJ_per_mol": {"rev-vdW-DF2": 110.8, "r²SCAN-D4": 98.5, "r²SCAN+rVV10": 115.0, "PBE0-D4": 91.4, "range": "23.6 kJ/mol, 23% of their mean size"}, "enthalpy_at_298_K_kJ_per_mol_guessed_as_2RT_less": {"rev-vdW-DF2": 105.8, "r²SCAN-D4": 93.5, "r²SCAN+rVV10": 110.0, "PBE0-D4": 86.4, "range": "23.6 kJ/mol, 24% of their mean size"}}], "parts_of_the_first_static_energy_kJ_per_mol": {"parting_the_rigid_molecules_in_rev-vdW-DF2": 113.0, "their_relaxing_in_the_gas_in_rev-vdW-DF2": -2.3, "the_D4_term_of_r²SCAN-D4": 63.1, "the_D4_term_of_PBE0-D4": 101.8}, "in_rev-vdW-DF2": {"mean_bonds_Å": {"relaxed_crystal": {"Mn–C": 2.062}, "gas": {"Mn–C": 2.056}}, "crystal": {"density_g_per_cm3": 1.47, "short_contacts_between_molecules_Å": {"O···H": 2.39, "H···H": 2.12, "C···H": 2.77}, "space_group": "P2_1/c", "hall_symbol": "-P 2ybc", "cell_Å_and_degrees": [8.875, 13.647, 13.266, 90.0, 126.383, 90.0], "fractional_sites": "Mn 0.1836 0.7552 0.3067; O 0.4520 0.6215 0.5085; O 0.3435 0.9225 0.4806; C 0.3414 0.6760 0.4294; C 0.2794 0.8555 0.4110; C 0.5075 0.7053 0.2634; C 0.3415 0.9202 0.2097; C 0.1804 0.5530 0.1673; C 0.9008 0.9039 0.0689; C 0.8446 0.6241 0.1934; C 0.8093 0.6748 0.0778; C 0.9558 0.7863 0.3168; C 0.9721 0.6841 0.3117; C 0.3106 0.7312 0.2121; C 0.2338 0.8278 0.1846; C 0.1606 0.6622 0.1678; C 0.0353 0.8200 0.1225; C 0.9915 0.7176 0.1142; H 0.5210 0.7000 0.1861; H 0.5485 0.6342 0.3118; H 0.6079 0.7610 0.3289; H 0.4828 0.9160 0.2986; H 0.2712 0.9838 0.2156; H 0.3580 0.9337 0.1348; H 0.2293 0.5340 0.1102; H 0.2831 0.5228 0.2619; H 0.0464 0.5153 0.1264; H 0.9625 0.9700 0.1273; H 0.7703 0.8877 0.0578; H 0.8618 0.9225 0.9752; H 0.7101 0.6081 0.1780; H 0.9100 0.5523 0.2054; H 0.7516 0.6216 0.0004; H 0.7039 0.7332 0.0441; H 0.9975 0.8195 0.4049; H 0.8480 0.8271 0.2332; H 0.0301 0.6434 0.3988"}, "gas": {"Mn(C13H19)(CO)2": {"search": "The learned potential OrbMol-v2 relaxed 24 shaken starts, with any groups turned, and no other isomer tried. DFT relaxed the shape that it has in the crystal's start, and the potential's lowest. They ended within 0.3 kJ/mol.", "ligand_atoms_at_bonding_distance": "Mn has 9 C", "dipole_D": 4.64, "structure_Å": "Mn -0.462 -0.170 0.082; O -1.567 -2.125 -1.805; O -1.798 -1.450 2.371; C -1.166 -1.340 -1.028; C -1.284 -0.942 1.447; C 1.928 -2.342 -0.496; C 1.697 -1.058 2.420; C 1.425 -0.065 -2.627; C 0.994 2.011 2.107; C -0.927 2.211 -1.726; C 0.408 2.557 -1.041; C -1.919 1.334 0.485; C -1.746 1.224 -0.909; C 1.513 -0.940 -0.177; C 1.414 -0.360 1.127; C 1.260 0.096 -1.146; C 1.090 1.032 0.981; C 0.972 1.304 -0.426; H 3.025 -2.408 -0.604; H 1.479 -2.691 -1.437; H 1.629 -3.042 0.297; H 1.454 -2.129 2.363; H 1.120 -0.629 3.251; H 2.767 -0.970 2.674; H 1.091 0.825 -3.176; H 2.491 -0.219 -2.869; H 0.872 -0.932 -3.018; H 0.498 1.573 2.985; H 0.438 2.917 1.825; H 2.001 2.335 2.421; H -1.518 3.128 -1.921; H -0.730 1.765 -2.713; H 1.112 3.007 -1.762; H 0.252 3.313 -0.256; H -2.839 0.965 0.941; H -1.450 2.151 1.040; H -2.553 0.749 -1.476"}}}, "run_times": ["r²SCAN single point on a molecule, to choose its spin, in VASP (37 atoms): 71 s on 16 vCPUs (AMD EPYC).", "rev-vdW-DF2 relaxation of a crystal and its cell in VASP (148 atoms): 1,975 s on 16 vCPUs (Intel Xeon).", "single points on a crystal, up to r²SCAN+rVV10, in VASP (148 atoms): 653 s on 16 vCPUs (AMD EPYC).", "single points on a crystal, up to PBE0, in VASP (148 atoms): 6,613 s on 32 vCPUs (AMD EPYC).", "rev-vdW-DF2 single point on a molecule in its crystal's shape, in VASP (37 atoms): 143 s on 16 vCPUs (AMD EPYC).", "a search of a molecule's shapes, with the learned potential OrbMol-v2 (37 atoms): 175 s on 8 vCPUs (AMD EPYC).", "rev-vdW-DF2 relaxation of a molecule in VASP, 2 runs (37 atoms): 1,359 to 1,705 s each on 16 vCPUs (AMD EPYC, Intel Xeon).", "single points on a molecule, up to r²SCAN+rVV10, in VASP (37 atoms): 489 s on 16 vCPUs (Intel Xeon).", "single points on a molecule, up to PBE0, in VASP (37 atoms): 244 s on 16 vCPUs (AMD EPYC)."]}